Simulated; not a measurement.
{"title": "CH₂* → CH* + H*, bridging neighbouring atoms of two dimers in one row (Si and Si) on Si₀.₅Ge₀.₅(001)-2×1, strained to the lattice of Si (−2.0%)", "sort": "decomposition of an adsorbed fragment", "process": "epitaxy on Si₀.₅Ge₀.₅ from the vapour, or its doping, pretreatment or contamination", "equation": "CH₂* → CH* + H*", "surface": "Si₀.₅Ge₀.₅(001)-2×1, strained to the lattice of Si (−2.0%): rows of dimers, eight to a cell. It is clean but for the reacting site. The site is neighbouring atoms of two dimers in one row (Si and Si), which the group bridges. In the equation, * marks a group on the surface.", "series": [{"series": "decomposition of an adsorbed fragment, as the reaction changes (crystal: Si₀.₅Ge₀.₅; face: (001)-2×1; cover of the other sites: none; strain: that of growth on Si; bridging neighbouring atoms of two dimers in one row (Si and Si))", "what_changes": "the reaction", "here": "CH₂* → CH* + H*"}, {"series": "decomposition of an adsorbed fragment, as the crystal changes (reaction: CH₂* → CH* + H*; face: (001)-2×1; cover of the other sites: none; strain: that of growth on Si; bridging neighbouring atoms of two dimers in one row (Si and Si))", "what_changes": "the crystal", "here": "Si₀.₅Ge₀.₅"}, {"series": "decomposition of an adsorbed fragment, as the site changes (reaction: CH₂* → CH* + H*; crystal: Si₀.₅Ge₀.₅; face: (001)-2×1; cover of the other sites: none; strain: that of growth on Si)", "what_changes": "the site", "here": "bridging neighbouring atoms of two dimers in one row (Si and Si)"}], "method": {"slab": "The slab has 7 atomic layers, and was built, before its strain, at the weighted mean of the r²SCAN+rVV10 lattice constants of Si and Ge. Its atoms are in one fixed random arrangement, apart from the site's, and other arrangements would give other values. Its lowest two layers are held, as is the underside's ending of H. The top's reconstruction and cover were chosen, and weren't tested against others. For this record DFT relaxed all but the 64 held atoms of the slab's 147 (Ge₅₆Si₅₆CH₃₄), in a periodic cell of 15.37 by 15.37 Å at 90° (2.36 nm²) that is 25 Å high.", "dft": "Plane-wave PAW DFT in our DFT code, with a cutoff of 510 eV (around which the plane waves fade out), the single k-point (0.25, 0.25), Gaussian smearing of 0.02 eV and a dipole correction. Structures were converged on r²SCAN+rVV10's own forces, to 0.03 eV/Å unless a doubt says otherwise, by our optimiser, in which a learned potential only chooses the next point. Each energy is then a single point with a search for lower electronic states, magnetic ones included. The values in HSE06-D3(BJ), rev-vdW-DF2 and RPBE are such single points on r²SCAN+rVV10's structures, and not those methods' own minima or saddles. RPBE has no dispersion term, so can put a state that dispersion binds, as it does a large adsorbed molecule, far too high.", "search": "Paths were searched with the potential PET-MAD (PET-MAD-S 1.6, learned from r²SCAN without spin), with D3(BJ) added. From 4 choices of reacting atoms it relaxed 97 poses with the bonds half made, tried to climb from 4 of them to saddles, and drove the bonds from 10 other starts, and found 10 paths, repeats included. The choices were of these sorts: the group's H moves to a surface Ge atom that is bonded to its site; the group's H moves to a surface Ge atom that is three or more bonds from its site; the group's H moves to a surface Si atom that is three or more bonds from its site. 3 of the lowest paths were then tried in DFT. The record gives one that runs downhill from the gas if there is one, and otherwise the lowest, preferring those without side reactions. Each saddle has a negative curvature in DFT, and was followed down on both sides. A lower path, or another reaction altogether, may exist.", "zero_point_terms": "They are harmonic, from the vibrations of 8 atoms at and around the reacting bonds, with all the others held. Each is for r²SCAN+rVV10's own states, and needn't suit a method whose value is between others.", "warnings": "The optimiser's points go through the program's interface for dynamics, which can warn of a trajectory's energy whenever the search jumps to an unrelated structure. A real change of electronic state at a given structure shows against its single point, and is then listed as a doubt."}, "known_errors": ["This sort of step missed our check against measurements. Against a barrier that we estimated from the measured lifetime of SiH₃ on Si(001) and an assumed prefactor, with zero-point terms added and the lowest of our mechanisms, r²SCAN+rVV10 was 0.34 eV too low (36% of its size). On the same structures the error was 0.34 eV (37%) in HSE06-D3(BJ), 0.53 eV (56%) in rev-vdW-DF2, 0.40 eV (43%) in RPBE.", "In 94 random steps of this kind, a second search with two to four times the tries found a path more than 0.1 eV lower, or one with no barrier, in 6, where barriers averaged 1.0 eV. Six slower ones hadn't ended, and neither search can find a mechanism that wasn't among its routes.", "On our structures, mostly of non-metals, VASP's single points repeated 133 of r²SCAN+rVV10's barriers to 0.008 eV on average (1% of their mean size), and 159 reaction energies to 0.012 eV (1%). A finer k-mesh moved such values by under 0.01 eV on average (under 1%), and by 0.17 eV at most.", "Energies are electronic ones, extrapolated to no smearing, with no zero-point, thermal or entropy terms and no spin–orbit coupling. They hold for this slab and coverage, and the slab's size wasn't varied for this case."], "doubts": ["Some of these results are doubtful; see the notes after them."], "reacting_bonds": {"site_and_mechanism": "the group's H moves to a surface Ge atom that is bonded to its site", "bonds_to_form": ["H147–Ge16"], "bonds_to_break": ["C145–H147"]}, "outcome": "One saddle was found on the path.", "values": [{"quantity": "barrier", "definition": "The energy of the saddle less that of the surface before the step. The path itself starts 0.08 eV above the latter, and no barrier between those two was calculated.", "eV": {"r²SCAN+rVV10": 2.27, "HSE06-D3(BJ)": 2.49, "rev-vdW-DF2": 1.91, "RPBE": 2.09}, "agreement": "The slab's 3 methods with dispersion span 0.58 eV, or 26% of r²SCAN+rVV10's value.", "zero_point_term_to_add_eV": {"r²SCAN+rVV10": -0.17}}, {"quantity": "reverse barrier", "definition": "The energy of the saddle less that of the path's end.", "eV": {"r²SCAN+rVV10": 1.34, "HSE06-D3(BJ)": 1.42, "rev-vdW-DF2": 0.96, "RPBE": 1.14}, "agreement": "The slab's 3 methods with dispersion span 0.46 eV, or 34% of r²SCAN+rVV10's value.", "zero_point_term_to_add_eV": {"r²SCAN+rVV10": -0.04}}, {"quantity": "reaction energy", "definition": "The energy of the path's end less that of the surface before the step. It's negative where the step releases energy. The product is the minimum in which this path ends, relaxed again from a start with unpaired spins, and may not be the lowest.", "eV": {"r²SCAN+rVV10": 0.93, "HSE06-D3(BJ)": 1.08, "rev-vdW-DF2": 0.95, "RPBE": 0.95}, "agreement": "The slab's 3 methods with dispersion agree on the sign, and span 0.15 eV, or 16% of r²SCAN+rVV10's value. RPBE, without dispersion, has the same sign as r²SCAN+rVV10.", "zero_point_term_to_add_eV": {"r²SCAN+rVV10": -0.13}}, {"quantity": "reaction energy to the lowest product found", "definition": "The same equation's energy, to the lowest product found, which DFT relaxed from a like state that this or another case had reached on the same face. This case's series take this value. Its route or site, before it relaxed: with CH on three Si atoms, and the idle dimers tilted as before the step. In it Ge16 is bonded to H147, Si15, Ge32 and Ge28; Si27 is bonded to C145, Si43, Ge42, Si15 and Si11; C145 is bonded to H146, Si11, Si15 and Si27; H147 is bonded to Ge16.", "eV": {"r²SCAN+rVV10": -0.07, "HSE06-D3(BJ)": -0.01, "rev-vdW-DF2": -0.09, "RPBE": 0.02}, "agreement": "The slab's 3 methods with dispersion agree on the sign, and span 0.08 eV."}], "rate_constants": {"about": "log₁₀ of rates in s⁻¹ over one saddle at one site, by harmonic transition-state theory. Each takes its method's energies, and r²SCAN+rVV10's quantum vibrations of the atoms that the zero-point terms cover, with those under 50 cm⁻¹ raised to that. The spread is that of the methods with dispersion. It isn't the whole error, since tunnelling, other paths, anharmonic motion and the other atoms' entropy are left out. None is given where a barrier is too low for the theory, or from a molecule that the method binds by under 3kT. They haven't been checked against measurements, and aren't rates of growth or etching.", "tables": [{"of": "From the surface before the step over the saddle.", "rates": [{"celsius": 400, "log10_per_second": {"r²SCAN+rVV10": -2.6, "HSE06-D3(BJ)": -4.2, "rev-vdW-DF2": 0.1, "RPBE": -1.2}, "spread_in_decades": 4.3}, {"celsius": 600, "log10_per_second": {"r²SCAN+rVV10": 1.1, "HSE06-D3(BJ)": -0.1, "rev-vdW-DF2": 3.2, "RPBE": 2.2}, "spread_in_decades": 3.3}, {"celsius": 800, "log10_per_second": {"r²SCAN+rVV10": 3.5, "HSE06-D3(BJ)": 2.4, "rev-vdW-DF2": 5.2, "RPBE": 4.3}, "spread_in_decades": 2.8}, {"celsius": 1000, "log10_per_second": {"r²SCAN+rVV10": 5.1, "HSE06-D3(BJ)": 4.2, "rev-vdW-DF2": 6.5, "RPBE": 5.8}, "spread_in_decades": 2.3}]}, {"of": "Backwards from the path's end over the saddle.", "rates": [{"celsius": 400, "log10_per_second": {"r²SCAN+rVV10": 3.1, "HSE06-D3(BJ)": 2.5, "rev-vdW-DF2": 5.9, "RPBE": 4.6}, "spread_in_decades": 3.4}, {"celsius": 600, "log10_per_second": {"r²SCAN+rVV10": 5.3, "HSE06-D3(BJ)": 4.9, "rev-vdW-DF2": 7.6, "RPBE": 6.5}, "spread_in_decades": 2.7}, {"celsius": 800, "log10_per_second": {"r²SCAN+rVV10": 6.8, "HSE06-D3(BJ)": 6.4, "rev-vdW-DF2": 8.6, "RPBE": 7.7}, "spread_in_decades": 2.2}, {"celsius": 1000, "log10_per_second": {"r²SCAN+rVV10": 7.7, "HSE06-D3(BJ)": 7.5, "rev-vdW-DF2": 9.3, "RPBE": 8.6}, "spread_in_decades": 1.8}]}]}, "notes": ["Some of this surface's bare mixed dimers have Si up, as a row's tilts were started alternating. ", "HSE06-D3(BJ)'s values are less sure, since the program warned of the surface before the step, the saddle and the path's end (dispersion reference change)."], "states": {"about": "All of these are r²SCAN+rVV10's, unless a key names another method. An atom's number is its place in the cell, and a bonded neighbour is any atom within about 1.3 times the sum of the covalent radii, which at a saddle can be a mere contact. Energies count from the surface before the step, with any arriving gas far away. An imaginary wavenumber is from DFT's curvature along a direction that the optimiser's model gave, so its size is a lower limit. Stiff vibrations are the harmonic ones above 1300 cm⁻¹, of the atoms around the reacting bonds alone. Bader's charges are left out where their basins were doubtful, and on a slab with covalent bonds between like atoms, where their signs can mislead. Löwdin's are on another scale, and are too positive by the electrons that their orbitals miss, as their mean shows. Atoms' moments are Hirshfeld's. A slab's gap and edges are those of the whole thin slab at its k-points, surface states and underside included, so they aren't the material's own. Those points omit Γ, so they can overstate even the slab's gap, and serve only to compare states. The dipole is the whole cell's, and is positive where its positive end is on top.", "in_order": [{"state": "the surface before the step", "is": "a minimum", "energy_eV": 0.0, "lengths_Å": {"H147–Ge16": 3.72, "C145–H147": 1.09}, "stiff_vibrations_per_cm": [1377, 3009, 3092], "bonded_neighbours_Å": {"Ge16": "Ge28 2.42, Ge32 2.42, Si15 2.44", "C145": "H147 1.09, H146 1.10, Si11 1.97, Si15 1.98", "H147": "C145 1.09"}, "loewdin_charges_e": {"Ge16": 0.0, "C145": -0.72, "H147": 0.22, "mean of all atoms": 0.03}, "moments_muB": {"cell": 0.0, "Ge16": -0.51, "Ge12": 0.5}, "gap_eV": {"r²SCAN+rVV10": 0.64, "HSE06-D3(BJ)": 0.97}, "band_edges_from_the_vacuum_eV": {"r²SCAN+rVV10": {"highest_filled": -4.98, "lowest_empty": -4.34}, "HSE06-D3(BJ)": {"highest_filled": -5.09, "lowest_empty": -4.12}}, "dipole_e_Å": -0.03}, {"state": "the path's start", "is": "a minimum", "energy_eV": 0.08, "lengths_Å": {"H147–Ge16": 3.69, "C145–H147": 1.09}}, {"state": "the saddle", "is": "a saddle", "energy_eV": 2.27, "lengths_Å": {"H147–Ge16": 1.71, "C145–H147": 1.68}, "angles_deg": {"C145–H147–Ge16": 112}, "imaginary_wavenumber_per_cm": 1185, "stiff_vibrations_per_cm": [1437, 3134], "bonded_neighbours_Å": {"Ge16": "H147 1.71, Si15 2.38, Ge28 2.43, Ge32 2.44", "C145": "H146 1.09, Si11 1.85, Si15 1.91", "H147": "Ge16 1.71"}, "loewdin_charges_e": {"Ge16": -0.01, "C145": -0.68, "H147": 0.06, "mean of all atoms": 0.04}, "gap_eV": {"r²SCAN+rVV10": 0.44, "HSE06-D3(BJ)": 0.69}, "dipole_e_Å": -0.08, "other_bonds_since_the_reactants": "Si8–Ge39 formed"}, {"state": "the path's end", "is": "a minimum", "energy_eV": 0.93, "lengths_Å": {"H147–Ge16": 1.54, "C145–H147": 3.88}, "stiff_vibrations_per_cm": [2063, 3120], "bonded_neighbours_Å": {"Ge16": "H147 1.54, Ge28 2.41, Ge32 2.42, Si15 2.45", "C145": "H146 1.09, Si11 1.89, Si15 1.90", "H147": "Ge16 1.54"}, "loewdin_charges_e": {"Ge16": 0.09, "C145": -0.6, "H147": -0.01, "mean of all atoms": 0.03}, "moments_muB": {"cell": 0.0, "C145": -0.54, "Ge12": 0.45}, "gap_eV": {"r²SCAN+rVV10": 0.6, "HSE06-D3(BJ)": 0.94}, "dipole_e_Å": -0.06}]}, "structures": {"about": "Positions in Å of the reacting groups and the atoms that hold them, with the vacuum along +z. The slab is periodic in its plane, so two bonded atoms may be printed a cell apart. The minima and saddles are r²SCAN+rVV10's.", "the path's start": "Si11 8.48 8.25 15.35; Si15 8.48 11.08 15.30; Ge16 10.91 11.33 15.80; Ge28 11.40 9.72 13.86; Ge32 11.44 13.14 14.00; C145 7.77 9.69 16.48; H146 6.67 9.70 16.45; H147 8.09 9.71 17.53", "the saddle": "Si11 8.84 8.68 15.71; Si15 8.44 11.43 15.18; Ge16 10.81 11.58 15.26; Ge28 11.46 9.62 13.97; Ge32 11.54 13.53 13.98; C145 8.77 10.26 16.66; H146 8.69 10.45 17.73; H147 10.36 10.80 16.70", "the path's end": "Si11 8.34 8.21 15.31; Si15 8.38 11.15 15.24; Ge16 10.80 11.45 15.27; Ge28 11.51 9.59 13.91; Ge32 11.43 13.40 13.98; C145 7.96 9.71 16.41; H146 7.64 9.74 17.45; H147 11.42 11.43 16.68"}, "notes_on_the_results": {"doubts": ["A further relaxation, which began with an unpaired electron on each lone dangling bond, lowered the surface before the step by 0.22 eV and the path's end by 0.06 eV in r²SCAN+rVV10, and the values use that form. The way to it wasn't calculated, and any other state with two such bonds may be too high by about as much.", "The program warned of the lowest product in HSE06-D3(BJ) (dispersion reference change).", "By the saddle, Si8–Ge39 formed too. The equation doesn't show that, and the energies include it.", "A lower electronic state turned up at the path's end, and was relaxed there. The path itself was followed in a higher one.", "A bare Si–Ge dimer tilts the other way in one of the two states of the reaction energy. "]}, "run_times": ["relaxations with the learned potential PET-MAD and D3(BJ) (147 atoms): 100 s on 8 vCPUs (AMD EPYC).", "r²SCAN+rVV10 relaxation in our DFT code, with the learned potential PET-MAD choosing the steps, 18 runs (147 to 149 atoms): 96 to 1,257 s each on 16 vCPUs (AMD EPYC, AMD EPYC 9755, Intel Xeon).", "r²SCAN+rVV10 single point in our DFT code, with a search for lower electronic states, 19 runs (147 atoms): 283 to 1,570 s each on 16 vCPUs (AMD EPYC, AMD EPYC 9755, Intel Xeon).", "search for the step's paths with the learned potential PET-MAD and D3(BJ) (147 atoms): 1,847 s on 16 vCPUs (AMD EPYC).", "r²SCAN+rVV10 search for saddles and their ends in our DFT code, with the learned potential PET-MAD choosing the steps (147 atoms): 4,599 s on 16 vCPUs (Intel Xeon).", "rev-vdW-DF2 single point in our DFT code, with a search for lower electronic states, 2 runs (147 atoms): 189 to 285 s each on 16 vCPUs (AMD EPYC, AMD EPYC 9755).", "RPBE single point in our DFT code, with a search for lower electronic states, 2 runs (147 atoms): 208 to 214 s each on 16 vCPUs (AMD EPYC, AMD EPYC 9755).", "HSE06-D3(BJ) single point in our DFT code, with a search for lower electronic states (147 atoms): 2,079 s on 16 vCPUs (AMD EPYC 9755).", "HSE06-D3(BJ) single point in our DFT code, with a search for lower electronic states (147 atoms): 45 s on one H100.", "rev-vdW-DF2 single points on 2 structures in our DFT code, with a search for lower electronic states (147 atoms): 382 s on 16 vCPUs (AMD EPYC).", "RPBE single points on 2 structures in our DFT code, with a search for lower electronic states (147 atoms): 457 s on 16 vCPUs (AMD EPYC).", "HSE06-D3(BJ) single points on 2 structures in our DFT code, with a search for lower electronic states (147 atoms): 62 s on one H100.", "r²SCAN+rVV10 force constants by finite differences in our DFT code, 3 runs (147 atoms): 2,517 to 3,235 s each on 16 vCPUs (AMD EPYC, Intel Xeon).", "search for the lowest product with the learned potential PET-MAD and D3(BJ) (147 atoms): 685 s on 16 vCPUs (AMD EPYC)."]}